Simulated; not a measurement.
{"formula": "K3NiPd3O8", "space_group": "C2/m", "property": "refractive index and optical absorption", "method": {"name": "r²SCAN+U by independent particles, moved to HSE06's gap, without excitons, local fields, phonons or spin–orbit coupling", "program": "dft", "known_error": "We have no test on magnets, and in our tests on 54 other crystals with direct gaps over 1.2 eV, it missed the refractive index measured below the gap by 3% on average."}, "notes": ["The onsets share the error of HSE06's gap. In our tests on 44 magnetic insulators of 3d metals, HSE06 missed the measured gap, mostly an edge of absorption, by 0.7 eV on average, and was usually too wide.", "The remaining notes are on the crystal's structure and ground state.", "r²SCAN+U can choose the wrong magnetic order, or give one to a crystal that really has none."], "caution": "Some of these results are doubtful; see the notes after them.", "values": {"refractive_index_at_long_wavelengths": 2.34, "electronic_permittivity": 5.49, "refractive_index_at_589_nm": 2.56, "refractive_index_at_589_nm_by_polarisation": {"nearly perpendicular to the ab plane": 2.19, "along b": 2.62, "at 5° from a": 2.83}, "birefringence_at_long_wavelengths": 0.427, "birefringence_at_589_nm": 0.634, "abbe_number": null, "onset_of_direct_absorption_at_1_per_μm_eV": 2.3, "onset_above_band_gap_eV": 0.06, "onset_of_direct_absorption_at_10_per_μm_eV": 3.47, "direct_absorption_at_589_nm_per_μm": 0, "efficiency_of_an_ideal_solar_cell_0.5_μm_thick_by_direct_absorption_percent": 15.6}, "structure": {"cell": {"a": 10.965, "b": 6.149, "c": 6.927, "beta": 120.68}, "sites": [["K", "2a", 0, 0, 0], ["K", "4e", 0.25, 0.25, 0], ["Ni", "2c", 0, 0, 0.5], ["Pd", "2d", 0, 0.5, 0.5], ["Pd", "4f", 0.25, 0.25, 0.5], ["O", "4i", 0.2265, 0, 0.6708], ["O", "4i", 0.2584, 0, 0.3181], ["O", "8j", 0.0343, 0.255, 0.3355]], "relaxed_in": "r²SCAN+U (U = 2.4 eV on Ni)", "starting_structure": "a calculated one from the Alexandria database"}, "ground_state": {"method": "r²SCAN+U", "program": "dft", "energy_above_hull_meV_per_atom": 54, "magnetic_order": "antiferromagnetic"}, "notes_on_the_results": {"notes": ["Every transition is moved up by 1.27 eV, which makes the least direct gap 2.30 eV, as in HSE06. The band gap in HSE06 is 2.25 eV, and without phonons nothing is absorbed between the two.", "The transition across r²SCAN+U's least direct gap is forbidden or nearly so: its Kane energy 2|p|²/m is under 0.01 eV. The first transition at that point whose mean Kane energy is 1 eV or more lies 2.43 eV higher.", "The polarisations' onsets lie close together: their spread, from where one reaches 1 per μm to where all do, is 0.05 eV.", "Up to 9 eV, the mean ε₂, smoothed by 0.1 eV, has peaks of 1.1 at 2.7 eV, 6.2 at 4.0 eV and 7.6 at 5.0 eV.", "The mean index rises by 0.1705 from 656 to 486 nm, for an Abbe number of 9.1, which doesn't count, since the crystal absorbs at or near those wavelengths.", "Sunlight (AM1.5G) offers 9.8 mA/cm² above the band gap of 2.25 eV, of which a film 500 nm thick on a mirror, with no reflection at its front, absorbs 8.7 by direct transitions. With only the radiative loss of a perfect absorber with that gap, a film's efficiency would be 15.6%. That is as uncertain as the absorption near the edge.", "The shift exceeds the gap that it corrects, so the strength of the absorption near the edge is uncertain. Where that absorption is strong, the index is uncertain too, even at long wavelengths. In a magnet one shift for all transitions is crude, and those within an ion's own shell, which colour many such crystals, are missing.", "HSE06 can hold up moments and open a false gap in a compound of a 4d or 5d metal that is really a metal, as many ruthenates and molybdates are.", "The remaining notes are on the crystal's structure and ground state.", "The crystal has moments on Pd, which has no U, and in our tests on such compounds the gap in r²SCAN+U was typically a third of HSE06's."]}, "run_times": {"this_property": ["HSE06 single point with band energies (30 atoms, 24 k-points, bands at 6 k-points, spin-polarised): 72 s on 16 vCPUs (AMD EPYC).", "r²SCAN+U single point with independent-particle optics (30 atoms, 98 k-points, 275 bands, k·p interpolation between the k-points, spin-polarised): 2.7 min on 16 vCPUs (AMD EPYC).", "r²SCAN+U single point with independent-particle optics (30 atoms, 98 k-points, 1 k-point for the optics, 79 empty bands, spin-polarised): 77 s on 16 vCPUs (Intel Xeon).", "Together these used 83 vCPU-minutes."]}}